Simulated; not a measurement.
{"formula": "BaLa2ZnS5", "space_group": "I4/mcm", "property": "point defect", "of": {"defect": "Li on Zn's site"}, "method": {"name": "DD-RSH-CAM supercell at one k-point, with the atoms held where r²SCAN left them after a search in PBEsol, and corrected for its size", "program": "VASP 6.6.1, with our DFT code for the band gap and the permittivities, and pydefect 0.10.1 for the correction", "known_error": "Four deep acceptors' levels were 0.4 to 1.2 eV deeper than measured."}, "notes": ["Charges from +1 to −1 were calculated, in a supercell of 72 atoms whose images lie 11.3 Å apart. There, at one mean-value k-point, away from Γ, VASP relaxed nine defect structures with PBEsol, and then, with r²SCAN, the best at each charge that the defect held. A relaxation stops, often at its first step in the second functional, once it is predicted to gain under 4 meV more in the first or 8 meV in the second, and that gain is counted. One that runs out of steps may have up to 50 meV left. The size correction (after Kumagai and Oba) uses a static permittivity of 20 to 22 by axis.", "This Li has no valence electron left to give once the defect's charge is −1, so at +1 the further holes are on the host's atoms. Only the nearest neighbours are listed, so longer bonds may be left out.", "The remaining notes are on the crystal's structure and ground state.", "The gap in r²SCAN is typically 20 to 30% too narrow, by our tests."], "caution": "Some of these results are doubtful; see the notes after them.", "structure": {"cell": {"a": 8.009, "c": 13.671}, "sites": [["Ba", "4a", 0, 0, 0.25], ["La", "8h", 0.1632, 0.6632, 0], ["Zn", "4b", 0, 0.5, 0.25], ["S", "4c", 0, 0, 0], ["S", "16l", 0.1495, 0.6495, 0.3633]], "relaxed_in": "r²SCAN", "starting_structure": "a measured one from the Crystallography Open Database"}, "values": {"host_band_gap_eV": 2.62, "stable_charges": [1, -1], "transition_levels": [{"charges": "+1/-1", "above_valence_band_eV": 0.49, "below_conduction_band_eV": 2.14}]}, "ground_state": {"method": "r²SCAN", "program": "our DFT code", "energy_above_hull_meV_per_atom": 0, "magnetic_order": "none"}, "notes_on_the_results": {"notes": ["VASP then ran DD-RSH-CAM on three of the defect's structures and on the perfect cell, with the atoms held. Those are the states that were stable in r²SCAN or might become so, and the hybrid hasn't tested any other charge. The valence-band top is the perfect cell's highest level, moved by r²SCAN's step from its k-point to the true top, and the gap of 2.6 eV is DD-RSH-CAM's by our DFT code. DD-RSH-CAM's share of exact exchange falls from 100% at short range to 16% at long range, which is the inverse of the crystal's electronic permittivity, and is half way between at 0.4 Å.", "As the Fermi level rises through the gap, the defect's charge goes from +1 to −1. (+1/−1) lies 0.49 eV above the valence-band top and 2.14 eV below the conduction-band bottom. It takes more than one electron at once (negative U), and there the charge 0 lies 0.22 eV higher.", "Counting from the valence-band top, the study from r²SCAN's energies, in HSE06's gap of 2.3 eV, has (+1/0) at 0.20 eV; (0/−1) at 0.20 eV. That puts (+1/0) 2.13 eV and (0/−1) 2.13 eV below HSE06's conduction-band bottom. That study's energy at a charge of 0 isn't plain r²SCAN's, whose self-interaction tends to spread a carrier. The trapped hole's energy is taken from its orbital, as calculated in the same structure without that carrier.", "At a charge of −1, it has 4 S at 2.34 Å, where Zn had 4 S at 2.29 Å. At a charge of +1, it has 4 S at 2.17 to 2.28 Å, where Zn had 4 S at 2.29 Å, and lies 0.4 Å off the site, and two S have formed a bond of 2.12 Å.", "Much of the conduction-band bottom lies on La, whose 4f levels r²SCAN misplaces, so the defect's levels are less sure than usual."]}, "run_times": {"this_property": ["Our DFT code, r²SCAN DFPT permittivity and Born charges with their ground state (18 atoms, 32 k-points, further k-points of its own for the field's response): 27 s on 16 vCPUs (AMD EPYC).", "Our DFT code, RPA@r²SCAN dielectric matrix at one q-point with its ground state (18 atoms, 1 k-point, 1,829 empty bands, 150 eV screening cutoff): 45 s on 16 vCPUs (AMD EPYC).", "Our DFT code, DD-RSH-CAM single point (18 atoms, 3×3×3 k-mesh): 99 s on 16 vCPUs (AMD EPYC).", "Our DFT code, DD-RSH-CAM's screened stand-in single point with band energies (18 atoms, 3×3×3 k-mesh, bands at 1 k-point): 1.9 min on 16 vCPUs (AMD EPYC).", "Our DFT code, r²SCAN single point (18 atoms, 3×3×3 k-mesh): 11 s on 4 vCPUs (AMD EPYC).", "Our DFT code, HSE06 single point with band energies (18 atoms, 3×3×3 k-mesh, bands at 1 k-point): 1.8 min on 16 vCPUs (AMD EPYC).", "Our DFT code, r²SCAN single point with band energies (18 atoms, 75 k-points, bands at 4 k-points): 19 s on 4 vCPUs (AMD EPYC).", "Our DFT code, r²SCAN DFPT Γ-point phonons, permittivity and Born charges with their ground state (18 atoms, 32 k-points, further k-points of its own for the field's response): 43 s on 16 vCPUs (AMD EPYC).", "pydefect, finite-size charge corrections, 16 runs: 2 to 5 s each on 4 vCPUs, summing to 53 s.", "Its runs, timed or not, include those on the perfect crystal, and the semilocal search for the defect's structures."]}}